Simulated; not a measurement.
{"material": "amorphous SiO₂/largely crystalline HfO₂ with an oxide layer of 75% Zr and 25% Dy", "family": "dipole layers between amorphous silica and largely crystalline hafnia", "design": {"dopant": "Dy", "codopant": "Zr", "share": 75}, "added_cations_1e14_per_cm2": {"Dy": 1.81, "Zr": 5.44}, "method": "Learned potentials made this structure. NEP89 quenched the two films, and PET-MAD relaxed them, and then, with every mass set to 25 u, melted the middle of the stack at 5000 K, held it at 3200 K for 4.5 ps, cooled it to 1400 K in 9 ps and then to 100 K, and relaxed it. r²SCAN in our DFT code at 500 eV (PAW, Γ point, dipole correction) then relaxed it for up to 12 steps, towards 0.12 eV/Å. Atoms tagged 0 stayed where the potentials put them, and those tagged 2 moved as one body. The undoped stacks' and crystalline oxides' values were calculated beforehand in our DFT code, with the same PAW files. A threshold shift is the vacuum step of a blank, which is the same stack with a layer of HfO₂, less this stack's. The learned potential is poor for open 4f shells, so it melted Y in place of Dy, and only the DFT relaxation tells the two apart. There Dy is trivalent, with its 4f electrons held in the core, so their levels are left out of the gap.", "check_against_measurements": "This method missed its check: for six elements, differences between mean shifts were 0.32 V off, where 0.25 was allowed and predicting no change gives 0.44. That supports a large change's direction, and not its size. The other quantities are unchecked. Measured with Dy alone, in other stacks: about −0.25 V from a 1 nm cap, of which an unknown share reached the interface (Van Elshocht et al., Journal of Vacuum Science and Technology B 27, 209, 2009). No measured shift was compared for Zr.", "limits": "There is no silicon channel, gate metal or fixed charge, and the layer was put at the interface by hand. The potentials have no explicit long-range electrostatics. PET-MAD's energies favour large dipoles more than r²SCAN's do, so it probably exaggerates differences between layers. The slab's free faces can set its gap. The melt's height is fixed by an assumed volume for each oxide, which the added thickness mostly repeats.", "note": "This is one small glass. Its step scatters from glass to glass by 0.6 to 1.2 V, depending on the layer, so only the mean of many is a prediction. A state's shares are as our DFT code divides it among the atoms, and another division would give other shares.", "caution": "Some of these results are doubtful; see the notes after them.", "zero_of_the_shifts": "The blank only adds HfO₂ to HfO₂, which should shift nothing, yet its vacuum step lies 0.26 ± 0.05 V from that of the stack with no layer, for an unknown cause. So the zero of these shifts is unsure by about that much, and those from the blank were mostly more negative than the measured ones. This layer's mean shift is negative from the blank and positive from the stack with no layer, so the calculation doesn't show which way it moves a threshold.", "threshold_shift_of_all_cells_V": {"mean": -0.199, "standard_error": 0.063, "cells": 128, "mean_from_the_stack_with_no_layer": 0.065}, "r2SCAN": {"vacuum_step_hafnia_less_silica_eV": -1.345, "slab_gap_eV": 4.122, "highest_filled_state_shares": {"O": 0.94, "Si": 0.0, "Hf": 0.05, "Zr": 0.01, "Dy": 0.0}, "lowest_empty_state_shares": {"O": 0.31, "Si": 0.01, "Hf": 0.08, "Zr": 0.59, "Dy": 0.01}, "threshold_shift_V": -0.516, "largest_force_left_eV_per_angstrom": 0.457, "dopants": {"Dy": {"effective_coordination_number": 6.64, "oxygen_bond_angstrom": 2.316, "share_of_its_oxygens_on_Si": 0.29, "share_of_its_oxygens_on_Hf": 0.64}, "Zr": {"effective_coordination_number": 5.04, "oxygen_bond_angstrom": 2.071, "share_of_its_oxygens_on_Si": 0.31, "share_of_its_oxygens_on_Hf": 0.65}}, "Si_O_Si_bridges": 43, "oxygens_on_one_Si": 11, "O_O_bonds": 0}, "structure_from_the_learned_potentials": {"cell_angstrom": [10.5, 10.5, 29.0], "elements": "O O O O Si O Si O O O O O Si O O Si Si Si O Si Si O O O Si O Si O O Si O O O Si O O O O O Si Si O O Si O O O O O Si Si O O O O O O Si Si O Si O O O Si Si O O Si O O Si O Hf Hf O O O O O O O O O O O O Hf O O Hf Hf O O O Hf Hf O O Hf O Hf Hf O Hf Hf Hf Hf O O Hf O Hf O O O O O O O O O O Hf O O O O Hf Hf Hf Hf O O O O Hf O Hf O O Hf O O O Zr O Dy O O O O O O Dy O O Zr O O Zr Zr O Zr Zr O O", "tags": "01001111001000010100011011110001001000001110110010001011111100011010110121211222221112211222122211121112112111222212111121112122211212222221211111111111111111111111111", "positions_angstrom": [[7.958, 3.794, 7.641], [6.088, 8.513, 9.992], [5.118, 6.359, 5.341], [9.864, 5.05, 6.09], [2.909, 9.744, 9.6], [0.45, 3.176, 9.495], [6.093, 5.686, 13.051], [7.341, 8.99, 12.109], [9.252, 0.925, 7.792], [0.346, 1.408, 5.659], [6.154, 4.229, 12.346], [6.62, 9.999, 7.655], [1.799, 3.466, 8.603], [5.679, 4.941, 7.43], [5.818, 0.955, 5.482], [0.248, 6.993, 12.153], [1.825, 1.175, 6.337], [6.987, 7.783, 11.064], [1.164, 7.209, 6.548], [4.845, 2.131, 6.032], [5.746, 4.946, 5.797], [6.311, 3.609, 9.732], [7.891, 2.575, 14.045], [1.703, 10.051, 6.342], [3.022, 2.15, 10.696], [7.358, 6.152, 13.985], [9.091, 2.121, 13.012], [4.454, 2.465, 11.354], [5.318, 7.782, 7.67], [0.31, 5.913, 7.122], [3.46, 8.271, 5.996], [5.606, 8.007, 15.992], [8.858, 8.914, 8.821], [5.643, 9.071, 8.604], [2.838, 9.097, 11.113], [2.117, 8.838, 8.421], [7.311, 4.863, 5.332], [4.976, 3.59, 5.28], [1.847, 2.175, 7.625], [2.095, 8.552, 6.822], [9.416, 7.473, 9.438], [1.604, 2.259, 11.613], [7.804, 0.195, 10.248], [9.296, 1.217, 6.163], [1.779, 7.048, 12.707], [3.029, 3.428, 9.618], [4.357, 10.012, 8.922], [9.771, 6.56, 8.147], [8.151, 6.943, 10.332], [6.4, 3.652, 8.114], [5.002, 7.804, 6.07], [8.697, 2.614, 5.586], [6.927, 1.873, 11.703], [8.28, 0.032, 5.613], [10.312, 0.638, 10.098], [9.49, 2.736, 11.578], [6.021, 6.803, 11.878], [9.037, 0.051, 9.19], [7.429, 0.241, 11.892], [1.323, 9.844, 13.433], [6.719, 10.214, 6.017], [3.318, 1.574, 5.759], [5.481, 2.404, 7.542], [3.383, 0.617, 12.773], [0.189, 2.138, 10.668], [8.514, 4.124, 6.144], [2.599, 0.828, 9.857], [6.064, 8.851, 5.393], [5.967, 3.059, 11.217], [0.131, 7.365, 10.551], [1.253, 4.799, 7.854], [2.824, 9.616, 12.712], [6.237, 2.386, 21.896], [9.03, 9.355, 19.431], [7.701, 2.384, 23.288], [7.952, 7.251, 18.675], [10.255, 4.014, 20.104], [0.983, 5.886, 21.899], [0.984, 9.391, 21.896], [0.986, 2.389, 21.906], [8.959, 9.399, 21.698], [3.748, 7.64, 23.655], [4.815, 9.443, 17.966], [9.896, 2.401, 17.848], [2.55, 7.412, 19.354], [6.554, 4.132, 23.718], [3.711, 9.4, 21.699], [1.063, 0.674, 17.408], [9.361, 4.458, 15.646], [3.746, 4.138, 23.665], [5.124, 7.634, 22.189], [7.706, 5.883, 23.287], [8.061, 9.186, 14.935], [1.309, 7.639, 23.708], [8.962, 2.387, 21.706], [5.118, 0.636, 22.188], [8.737, 2.527, 19.619], [7.302, 9.698, 18.382], [10.22, 0.596, 15.749], [10.368, 0.639, 22.19], [10.323, 9.518, 17.917], [6.138, 7.745, 18.025], [6.057, 0.8, 17.919], [6.559, 7.634, 23.714], [3.794, 5.726, 19.448], [6.035, 1.676, 14.638], [7.706, 9.388, 23.285], [3.726, 2.497, 19.607], [9.783, 0.642, 20.036], [4.561, 0.61, 19.946], [2.456, 5.886, 23.285], [6.233, 9.386, 21.899], [2.454, 2.388, 23.293], [8.994, 4.138, 23.662], [2.412, 4.141, 19.94], [1.302, 0.636, 23.717], [1.637, 2.743, 16.451], [4.495, 2.315, 17.681], [7.03, 1.669, 19.297], [4.926, 4.094, 20.089], [8.993, 0.636, 23.663], [10.13, 7.701, 20.036], [1.895, 1.838, 18.883], [9.058, 5.81, 19.531], [6.551, 0.636, 23.714], [2.359, 9.636, 18.0], [3.744, 0.639, 23.661], [1.305, 4.14, 23.72], [10.371, 7.639, 22.186], [3.348, 3.684, 16.245], [3.596, 9.17, 19.613], [10.37, 4.136, 22.194], [5.134, 6.083, 18.013], [8.961, 5.889, 21.702], [8.998, 7.64, 23.655], [3.713, 5.884, 21.702], [2.455, 9.391, 23.283], [3.711, 2.391, 21.707], [5.118, 4.133, 22.193], [2.601, 7.641, 16.009], [6.235, 5.882, 21.903], [2.966, 6.641, 14.256], [5.057, 7.76, 19.984], [4.772, 5.926, 13.913], [8.864, 0.5, 12.761], [6.3, 8.877, 14.318], [2.765, 4.95, 17.702], [1.004, 7.606, 17.734], [5.399, 0.018, 15.603], [10.16, 5.579, 12.76], [2.413, 0.331, 15.819], [10.299, 7.564, 15.552], [7.19, 1.805, 16.381], [7.889, 4.292, 19.21], [1.975, 1.622, 14.057], [3.793, 8.716, 13.771], [10.349, 2.393, 13.993], [10.027, 9.317, 14.522], [2.489, 4.858, 14.889], [4.312, 2.628, 14.757], [9.313, 6.048, 14.499], [1.072, 3.876, 18.475], [0.035, 5.655, 18.136], [3.681, 9.339, 16.21], [9.186, 2.489, 15.865], [9.77, 7.999, 13.0], [6.3, 0.214, 13.245]]}, "structure_after_r2SCAN": {"cell_angstrom": [10.5, 10.5, 29.0], "elements": "O O O O Si O Si O O O O O Si O O Si Si Si O Si Si O O O Si O Si O O Si O O O Si O O O O O Si Si O O Si O O O O O Si Si O O O O O O Si Si O Si O O O Si Si O O Si O O Si O Hf Hf O O O O O O O O O O O O Hf O O Hf Hf O O O Hf Hf O O Hf O Hf Hf O Hf Hf Hf Hf O O Hf O Hf O O O O O O O O O O Hf O O O O Hf Hf Hf Hf O O O O Hf O Hf O O Hf O O O Zr O Dy O O O O O O Dy O O Zr O O Zr Zr O Zr Zr O O", "tags": "01001111001000010100011011110001001000001110110010001011111100011010110121211222221112211222122211121112112111222212111121112122211212222221211111111111111111111111111", "positions_angstrom": [[7.958, 3.794, 7.641], [6.091, 8.532, 10.009], [5.118, 6.359, 5.341], [9.864, 5.05, 6.09], [2.899, 9.748, 9.563], [0.379, 3.155, 9.377], [6.198, 5.714, 13.034], [7.789, 9.013, 11.831], [9.252, 0.925, 7.792], [0.346, 1.408, 5.659], [6.231, 4.418, 12.102], [6.62, 9.999, 7.655], [1.799, 3.466, 8.603], [5.679, 4.941, 7.43], [5.818, 0.955, 5.482], [0.278, 6.9, 12.05], [1.825, 1.175, 6.337], [7.089, 7.824, 10.999], [1.164, 7.209, 6.548], [4.845, 2.131, 6.032], [5.746, 4.946, 5.797], [6.318, 3.546, 9.705], [7.813, 2.804, 13.866], [1.703, 10.051, 6.342], [2.951, 2.041, 10.834], [7.483, 6.057, 13.958], [8.929, 2.273, 12.791], [4.393, 2.574, 11.393], [5.318, 7.782, 7.67], [0.31, 5.913, 7.122], [3.46, 8.271, 5.996], [5.698, 7.828, 15.606], [8.858, 8.914, 8.821], [5.643, 9.071, 8.604], [2.834, 9.018, 11.02], [2.117, 8.838, 8.421], [7.311, 4.863, 5.332], [4.976, 3.59, 5.28], [1.847, 2.175, 7.625], [2.095, 8.552, 6.822], [9.38, 7.455, 9.411], [1.436, 2.253, 11.581], [7.688, 0.383, 10.082], [9.296, 1.217, 6.163], [1.832, 6.937, 12.492], [2.939, 3.357, 9.704], [4.357, 10.012, 8.922], [9.771, 6.56, 8.147], [8.084, 6.832, 10.211], [6.4, 3.652, 8.114], [5.002, 7.804, 6.07], [8.697, 2.614, 5.586], [6.797, 1.916, 11.824], [8.28, 0.032, 5.613], [10.242, 0.613, 10.104], [9.321, 2.805, 11.336], [6.148, 7.104, 12.116], [9.001, 0.058, 9.155], [7.427, 0.22, 11.716], [1.3, 9.745, 13.319], [6.719, 10.214, 6.017], [3.318, 1.574, 5.759], [5.481, 2.404, 7.542], [3.186, 0.692, 12.463], [0.098, 2.16, 10.568], [8.514, 4.124, 6.144], [2.544, 0.803, 9.842], [6.064, 8.851, 5.393], [5.896, 3.112, 11.19], [0.084, 7.375, 10.5], [1.253, 4.799, 7.854], [2.775, 9.617, 12.556], [6.451, 2.147, 21.428], [9.157, 9.104, 18.923], [7.915, 2.144, 22.821], [8.112, 7.04, 18.271], [10.441, 3.79, 19.67], [1.198, 5.647, 21.432], [1.198, 9.152, 21.428], [1.2, 2.15, 21.438], [9.173, 9.16, 21.231], [3.962, 7.401, 23.187], [4.908, 9.212, 17.545], [10.104, 2.187, 17.474], [2.777, 7.17, 18.998], [6.768, 3.892, 23.25], [3.925, 9.161, 21.232], [1.119, 0.506, 17.169], [9.414, 4.337, 15.603], [3.96, 3.899, 23.198], [5.338, 7.395, 21.722], [7.92, 5.644, 22.82], [8.162, 9.136, 14.81], [1.523, 7.4, 23.24], [9.176, 2.148, 21.239], [5.332, 0.397, 21.72], [8.921, 2.299, 19.18], [7.409, 9.437, 17.935], [10.429, 0.604, 15.361], [10.582, 0.4, 21.723], [10.34, 9.274, 17.261], [6.279, 7.516, 17.611], [6.17, 0.568, 17.481], [6.773, 7.395, 23.246], [4.025, 5.502, 18.996], [6.132, 1.53, 14.191], [7.92, 9.149, 22.817], [3.918, 2.276, 19.164], [10.056, 0.353, 19.471], [4.794, 0.39, 19.49], [2.67, 5.647, 22.817], [6.447, 9.146, 21.432], [2.669, 2.148, 22.826], [9.208, 3.899, 23.194], [2.632, 3.942, 19.492], [1.516, 0.397, 23.25], [1.844, 2.636, 16.078], [4.658, 2.128, 17.264], [7.268, 1.391, 18.816], [5.144, 3.861, 19.634], [9.207, 0.396, 23.196], [10.34, 7.512, 19.526], [2.07, 1.67, 18.518], [9.222, 5.561, 19.078], [6.765, 0.397, 23.246], [2.373, 9.459, 17.798], [3.958, 0.4, 23.194], [1.519, 3.901, 23.252], [10.585, 7.4, 21.718], [3.534, 3.612, 15.832], [3.749, 8.944, 19.197], [10.584, 3.897, 21.726], [5.356, 5.812, 17.536], [9.175, 5.65, 21.234], [9.212, 7.401, 23.188], [3.927, 5.645, 21.234], [2.669, 9.152, 22.816], [3.925, 2.152, 21.24], [5.332, 3.894, 21.726], [2.705, 7.504, 15.744], [6.449, 5.643, 21.435], [3.004, 6.514, 14.019], [5.271, 7.518, 19.527], [4.851, 5.833, 13.863], [8.73, 0.642, 12.674], [6.471, 8.701, 14.023], [2.932, 4.843, 17.276], [1.174, 7.39, 17.47], [5.495, -0.121, 15.26], [10.206, 5.447, 12.556], [2.472, 0.19, 15.6], [10.439, 7.278, 15.429], [7.3, 1.549, 15.975], [8.088, 4.038, 18.696], [1.67, 1.508, 13.948], [3.77, 8.741, 13.589], [10.217, 2.508, 13.75], [10.116, 9.121, 14.582], [2.507, 4.718, 14.514], [4.577, 2.616, 14.409], [9.453, 5.841, 14.364], [1.281, 3.698, 18.038], [0.22, 5.44, 17.756], [3.764, 9.233, 15.815], [9.171, 2.392, 15.602], [9.858, 7.845, 13.007], [6.167, -0.084, 12.834]]}, "notes_on_the_results": {"known_limit": "Where our DFT code holds a lanthanide's 4f shell in the core, it uses pslibrary's PAW files with an added f projector. That projector was set by agreement with VASP, so a repeat in VASP isn't wholly independent. "}, "run_times": ["melt and quench of 2 cells with the learned potential PET-MAD, 64 runs (167 atoms): 2,020 to 5,222 s each on 4 vCPUs (AMD EPYC, Intel Xeon).", "r²SCAN relaxation in our DFT code, 128 runs (167 atoms): 122 to 805 s each on 16 vCPUs (AMD EPYC, Intel Xeon).", "HSE06 single point in our DFT code, 4 runs (167 atoms): 458 to 646 s each on 16 vCPUs (AMD EPYC)."]}